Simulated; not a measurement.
{"formula": "YCoAl", "space_group": "Pnma", "property": "relaxed structure and formation energy", "method": {"name": "r²SCAN", "program": "dft", "known_error": "On magnetic metals in our tests, it missed measured formation enthalpies by 0.08 eV per atom and volumes by 2% on average. Its competing phases and elements may have used any of our builds. Put on one zero, their energies agreed within 0.13 meV per atom in nine of ten, but about one magnetic run in fifty ended in another state."}, "notes": ["A learned potential took the relaxation's first steps, and DFT finished it. No distortion of lower symmetry was looked for, except any that an order of spins or orbitals brings, so the crystal may be unstable against one.", "The hull is built from a list of measured and predicted phases of these elements, in the same method. Most of those were relaxed by a learned potential and then loosely by DFT, which in a few left the potential's cell as it was.", "In our tests the cohesive energies of 22 transition metals missed by 0.4 eV per atom on average, and a compound carries its elements' errors in proportion.", "The states at the Fermi level are averaged over about 0.1 eV.", "The formation energy is relative to hcp Y (ferromagnetic in r²SCAN, unlike the real metal; the moments lower that metal by about 40 meV per Y atom), ferromagnetic fcc Co (lower in r²SCAN than its usual form) and fcc Al.", "r²SCAN puts the magnetic metals Cr, Fe and Co too low in energy beside many of their compounds, so one that has been made can seem unstable, most of all where that element is among its competing phases. In our tests, the formation energies of CoSb, Co₂P, Zr₂Co, HfCo₂, FeGe, FeSi and Cr₃Si lay about 0.1 to 0.2 eV per atom above measured ones, but those of Pt's alloys with Cr or Fe (CrPt₃, FePt, FePt₃ and Fe₃Pt) lay about as far below."], "caution": "Some of these results are doubtful; see the notes after them.", "structure": {"cell": {"a": 6.736, "b": 4.056, "c": 7.885}, "sites": [["Y", "4c", 0.0311, 0.25, 0.1766], ["Co", "4c", 0.2719, 0.25, 0.8698], ["Al", "4c", 0.1362, 0.25, 0.5533]], "relaxed_in": "r²SCAN", "before_relaxation": {"source": "a calculated one from the Open Quantum Materials Database", "space_group": "Pnma", "cell": {"a": 6.735, "b": 3.998, "c": 7.89}, "sites": [["Y", "4c", 0.0345, 0.25, 0.1774], ["Co", "4c", 0.2701, 0.25, 0.8718], ["Al", "4c", 0.1353, 0.25, 0.5558]]}}, "values": {"formation_energy_eV_per_atom": -0.348, "energy_above_hull_meV_per_atom": 37, "cohesive_energy_eV_per_atom": 4.49, "band_gap_eV": 0.0, "states_at_fermi_level_per_eV_per_atom": 0.41, "unenhanced_sommerfeld_coefficient_mJ_per_K2_per_mol_of_atoms": 0.97, "density_g_per_cm3": 5.39, "volume_Å3_per_atom": 17.95, "magnetic_order": "antiferromagnetic", "kind_of_order_is_decided_in_this_method": true, "net_moment_μB_per_formula_unit": 0.0, "dimensions_of_bonding": 3, "is_polar": false, "nearest_neighbours_Å": {"Co–Al": 2.53, "Y–Co": 2.86}, "neighbours": {"Y": "5 Co (2 at 2.86, 2 at 2.90 and 1 at 2.91 Å), 6 Al at 3.05 to 3.22 Å and 4 Y (2 at 3.47 and 2 at 3.56 Å)", "Co": "4 Al (1 at 2.53, 2 at 2.57 and 1 at 2.66 Å) and 5 Y (2 at 2.86, 2 at 2.90 and 1 at 2.91 Å)", "Al": "4 Co (1 at 2.53, 2 at 2.57 and 1 at 2.66 Å), 2 Al at 2.86 Å and 6 Y at 3.05 to 3.22 Å [distorted cuboctahedron]"}, "shortest_distances_of_other_pairs_Å": {"Co–Co": 3.86}, "lowest_mixture_of_other_formulas": [{"formula": "Y7Co6Al7", "space_group": "P4/mbm", "share_of_atoms": 0.904, "formation_energy_eV_per_atom": -0.397, "structure_is_by_analogy": true}, {"formula": "Y3Co8", "space_group": "Im-3m", "share_of_atoms": 0.062, "formation_energy_eV_per_atom": -0.14, "structure_is_by_analogy": true}, {"formula": "CoAl", "space_group": "Pm-3m", "share_of_atoms": 0.034, "formation_energy_eV_per_atom": -0.537, "structure_is_from": "the Materials Project"}], "energy_above_that_mixture_meV_per_atom": 37}, "notes_on_the_results": {"notes": ["Another structure of this formula, one built by analogy with a form of YCoGa, in space group Pnma too but with its atoms arranged differently, lies 32 meV per atom below the crystal. That structure has a formation energy of −0.380 eV per atom and 18.4 Å³ per atom, and is listed with 12 atoms in its primitive cell. On its own mesh of k-points, that structure's gap is zero in r²SCAN.", "The relaxed crystal is itself among the listed phases, one from OQMD.", "Only some starts reach its moments, and DFT often gives such a metal moments that the real one lacks, so this one's may not be real.", "In its magnetic order, a distortion shifts atoms by up to 0.01 Å, which is averaged out in the structure that is given."]}, "run_times": {"relaxation_and_ground_state": ["The learned potential PET-OMat, first guess at the structure, which DFT may not use (12 atoms): 11 s on 4 vCPUs (Intel Xeon).", "r²SCAN single point, 7 runs (12 atoms): from 14 s (250 k-points, light settings) to 26 s (420 k-points) on 4 vCPUs (AMD EPYC), summing to 2.1 min.", "r²SCAN single point, 16 runs (spin-polarised): from 11 s (12 atoms, 224 k-points, light settings) to 60 s (24 atoms, 252 k-points) on 16 vCPUs (AMD EPYC), summing to 7.9 min.", "r²SCAN relaxation, 5 runs: from 11 s (12 atoms, 200 k-points, 5 steps) to 46 s (24 atoms, 90 k-points, spin-polarised, 6 steps) on 16 vCPUs (AMD EPYC), summing to 2.7 min.", "r²SCAN single point with band energies (24 atoms, 252 k-points, bands at 180 k-points, spin-polarised): 79 s on 16 vCPUs (AMD EPYC).", "Together these used 3.3 vCPU-hours."]}}